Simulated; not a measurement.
{"material": "amorphous GaLaO₃ on 4H-SiC", "family": "amorphous insulators on GaN and silicon carbide", "design": {"channel": "4H-SiC", "host": "La", "guest": "Ga", "share": 0.5, "nitrogen": 0}, "what": "band alignment of amorphous GaLaO₃ on 4H-SiC(0001)", "method": "The line-up is the mean of 10 stacks in r²SCAN, and the insulator's edges are the median of 6 vibrating cells in dielectric-dependent PBE0. All were quenched with the learned potential PET-MAD. The channel's edges are HSE06's, with spin–orbit coupling. The code is our DFT code, but for the channel's lattice and spin–orbit shift and the permittivity, which are VASP's. The interfaces are abrupt, with no interlayer. A stack has a gap if r²SCAN gives it over 0.3 eV at its one k-point. The others are averaged in, and the barriers are unsound if they are the majority. The optical permittivity is from r²SCAN in VASP.", "check_against_measurements": {"summary": "Barriers for holes were compared with 18 photoemission values from three groups, mostly of simple oxides on GaN. A change of insulator within one group's values was 0.63 eV off, against 1.03 eV for predicting no change, but among the metal oxides alone it was hardly better than predicting no change. Barriers for electrons failed the same check (1.6 eV off, no better than no change), and oxynitrides, the interface's own dipole and the other properties are unchecked.", "properties": {"barrier for holes": {"bar": "missed, with an error in a change of 0.63 eV, where 0.5 was allowed and predicting no change gives 1.03", "least_change_taken_as_resolved": "0.65 eV"}}, "failed": {"barrier for electrons": "an error in a change of 1.63 eV, against a bar of 0.50 and 1.60 for predicting no change"}}, "known_limit": "Against 12 measured cases on GaN and SiC, ten of this method's conduction edges were within about 0.8 eV, as often high as low. MgO's was about 3 eV too low, and that of an oxide of Al and Ti 1.5 eV too high. So a change in the barrier for electrons between insulators was no better than predicting none.", "caveats": ["By our own rule, a cell is partly crystallised if its cations' strongest Bragg peak is over half a perfect crystal's. Glassy ones have 0.15 to 0.4 of it, and some lie between.", "The hybrid's gaps of these glasses can miss those of real films by about 2 eV either way. Silica's is 9.9 eV against a measured 8.9 (Afanas'ev and Stesmans, 2000), and MgO's barriers on GaN are 2.3 eV for holes and 0.1 for electrons, against a measured 1.2 and 2.8 (Supardan and colleagues, 2019)."], "percent_of_stacks_with_a_gap": 80.0, "channel_gap_ev": 3.137, "values": {"electron_barrier_ev": 0.095, "hole_barrier_ev": 2.045, "insulator_gap_ev": 5.276, "density_g_cm3": 5.607, "optical_permittivity": 3.736}, "standard_errors_of_sampling": {"electron_barrier_ev": 0.142, "hole_barrier_ev": 0.147, "insulator_gap_ev": 0.118, "density_g_cm3": 0.024, "optical_permittivity": 0.027}, "partly_crystallised_but_counted_with_the_rest": {"stacks": "0 of 10", "cells_of_the_glass": "0 of 6"}, "definitions": "The barrier for holes is the channel's valence edge less the insulator's, and that for electrons is the insulator's conduction edge less the channel's. By our own rule, the glass's valence edge passes over one filled level for every 20 anions, which in oxides usually puts it 0.2 to 0.7 eV under the highest, and with nitrogen can put it further. Its conduction edge passes over up to as many empty levels that are spread over fewer than ten atoms.", "run_times": ["r²SCAN and HSE06 on the channel's crystal in our DFT code (8 atoms): 8 s on 16 vCPUs (Intel Xeon).", "melt, quench and vibrations of the glass with PET-MAD, 6 runs (105 atoms): 1,977 to 2,139 s each on 4 vCPUs (AMD EPYC).", "r²SCAN relaxation of the glass in our DFT code, 6 runs (105 atoms): 121 to 1,697 s each on 16 vCPUs (AMD EPYC).", "levels of the glass in our DFT code, once with HSE06 and twice with dielectric-dependent PBE0, 6 runs (105 atoms): 342 to 593 s each on 16 vCPUs (AMD EPYC, Intel Xeon).", "melt and quench of the insulator on the channel with PET-MAD, 10 runs (275 atoms): 693 to 1,661 s each on 16 vCPUs (AMD EPYC, Intel Xeon).", "r²SCAN relaxation of the stack in our DFT code, 10 runs (371 atoms): 341 to 852 s each on 16 vCPUs (AMD EPYC, Intel Xeon)."]}